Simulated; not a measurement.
{"formula": "ZrIrPtCu", "space_group": "Pmmm", "property": "orbital make-up of the electronic states", "method": {"name": "r²SCAN, with Löwdin's projections of the states", "program": "our DFT code", "known_error": "In our tests on 61 crystals, our DFT code and VASP agreed within 0.05 eV on a centre and 1 point on a share nine times in ten, but another choice of orbitals often changes a share by 10 to 60% of itself, and typically moves a centre by 0.1 eV, or by 0.3 for an early metal's d and 0.7 for a metal's p."}, "notes": ["Our DFT code projects the states on free atoms' orbitals, made orthogonal by Löwdin's method, and our own script averages over energy, so counts and shares are approximate.", "A shell's centre is the mean energy of the middle 80% of its filled states, over all its element's atoms, and its marks are the means around their 10% and 90% points. Its count includes its share of the bonds, so a formally empty shell has one too.", "Energies are from the Fermi level, and states are counted down to −12 eV, or −17 for Zr 4d. A shell may have gaps between its marks, so its centre is a mean and needn't be a level. Weight in a distant band can pull a mark far out, and the centre too.", "Densities of states are of both spins, and are converged to about 5%, except beside narrow peaks and in dips. Those at the Fermi level are averaged over about 0.1 eV, so beside a steep edge they take in its tail.", "The rest of the states lies in shells that aren't named, such as most elements' outer s, or in no orbital, as between the atoms. Most metals' empty p shells aren't projected on, so their neighbours' counts and shares take in part of that weight.", "These states are calculated without spin–orbit coupling, which would split Ir 5d and Pt 5d."], "structure": {"cell": {"a": 3.737, "b": 3.974, "c": 4.122}, "sites": [["Zr", "1a", 0, 0, 0], ["Ir", "1f", 0.5, 0.5, 0], ["Pt", "1d", 0.5, 0, 0.5], ["Cu", "1g", 0, 0.5, 0.5]], "relaxed_in": "r²SCAN", "starting_structure": "a calculated one from the Alexandria database"}, "values": {"filled_shells": {"Zr 4d": {"electrons_per_atom": 3.0, "centre_eV": -4.05, "lower_mark_eV": -6.3, "upper_mark_eV": -1.4}, "Ir 5d": {"electrons_per_atom": 8.1, "centre_eV": -3.29, "lower_mark_eV": -5.7, "upper_mark_eV": -1.4}, "Pt 5d": {"electrons_per_atom": 8.9, "centre_eV": -4.28, "lower_mark_eV": -6.0, "upper_mark_eV": -2.0}, "Cu 3d": {"electrons_per_atom": 9.7, "centre_eV": -3.43, "lower_mark_eV": -5.0, "upper_mark_eV": -2.2}}, "states_at_the_fermi_level_per_eV_per_atom": 0.21, "mean_states_per_eV_per_atom_in_ranges_from_the_fermi_level": {"−1.5 to 0 eV": 0.45, "−0.3 to 0 eV": 0.14, "0 to 0.3 eV": 0.3, "0 to 1.5 eV": 0.67}, "shares_at_the_fermi_level_percent": {"Zr 4d": 30, "Ir 5d": 15, "Cu 3d": 12, "Pt 5d": 10, "the rest": 33}, "states_at_the_fermi_level_per_eV_per_atom_of_its_element": {"Zr 4d": 0.26, "Ir 5d": 0.13, "Pt 5d": 0.084, "Cu 3d": 0.1}}, "ground_state": {"method": "r²SCAN", "program": "our DFT code", "energy_above_hull_meV_per_atom": 27, "magnetic_order": "none"}, "notes_on_the_results": {"notes": ["Within 1.5 eV of the Fermi level the density of states, per eV and atom and averaged over about 0.1 eV, is highest (1.19) at the lower end of that range. Within 1.5 eV of the Fermi level it is lowest (0.11) at −0.35 eV."]}, "run_times": {"this_property": ["Our DFT code, r²SCAN single point with density of states (4 atoms, 810 k-points, 4,896-point k-mesh for the density of states): 38 s on 4 vCPUs (AMD EPYC)."]}}